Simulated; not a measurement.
{"formula": "C8H6Br2CdN4", "space_group": "Cmcm", "property": "band gap", "method": {"name": "HSE06, without phonons or spin–orbit coupling, but for the values that name the coupling", "program": "dft", "known_error": "In our tests on 150 semiconductors to which it gave 1 to 4 eV, HSE06 missed the measured gap by 0.3 eV on average, and was up to about 1 eV too narrow in ionic ones."}, "notes": ["Coordinates of k are in the reciprocal axes of the conventional cell."], "values": {"band_gap_eV": 2.79, "gap_type": "direct", "valence_top_at": "zone-boundary point k = (0, 1, 0)", "conduction_bottom_at": "zone-boundary point k = (0, 1, 0)", "least_direct_gap_eV": 2.79, "band_gap_with_spin_orbit_eV": 2.74}, "structure": {"cell": {"a": 11.702, "b": 11.861, "c": 7.804}, "sites": [["Cd", "4c", 0, 0.0101, 0.25], ["C", "8g", 0.0629, 0.4904, 0.25], ["C", "8g", 0.1264, 0.3916, 0.25], ["C", "8g", 0.1266, 0.5909, 0.25], ["C", "8g", 0.2446, 0.4008, 0.25], ["N", "8g", 0.2017, 0.9996, 0.25], ["N", "8g", 0.2398, 0.5955, 0.25], ["H", "8g", 0.0855, 0.6727, 0.25], ["H", "8g", 0.0886, 0.3084, 0.25], ["H", "8g", 0.2014, 0.8269, 0.25], ["Br", "8f", 0, 0.1651, 0.5079]], "relaxed_in": "r²SCAN+rVV10", "starting_structure": "a measured one from the Crystallography Open Database"}, "ground_state": {"method": "r²SCAN+rVV10", "program": "dft", "energy_above_hull_meV_per_atom": 310, "band_gap_eV": 2.0, "magnetic_order": "none"}, "notes_on_the_results": {"notes": ["The gap with spin–orbit coupling is HSE06's, less the 0.05 eV that the coupling takes from the gap in r²SCAN on this structure."]}, "run_times": {"this_property": ["HSE06 single point with band energies (42 atoms, 3×3×3 k-mesh, bands at 5 k-points): 42 s on 16 vCPUs (AMD EPYC).", "r²SCAN single point (42 atoms, 3×3×3 k-mesh): 18 s on 4 vCPUs (AMD EPYC).", "r²SCAN single point (42 atoms, 96 k-points): 13 s on 16 vCPUs (AMD EPYC).", "r²SCAN single point with band energies, 2 runs (42 atoms, 3×3×3 k-mesh): 8 s (bands at 4 k-points) and 15 s (bands at 43 k-points) on 16 vCPUs (AMD EPYC).", "r²SCAN+SOC single point with band energies (42 atoms, 3×3×3 k-mesh, with a search for the band edges over many further k-points): 23 s on 16 vCPUs (AMD EPYC).", "Together these used 28 vCPU-minutes.", "Of these, the runs added for a study of the band edges with spin–orbit coupling (methods run: r²SCAN, r²SCAN+SOC) used 17 vCPU-minutes.", "A calculation may also rest on runs that weren't added for it."]}}